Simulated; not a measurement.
{"formula": "SrLaFeRuO6", "space_group": "Pc", "property": "band gap and magnetic moments under pressure", "method": {"name": "r²SCAN+U (U = 2.5 eV on Fe), from cells of slightly less and more volume with the shape and atoms relaxed, at 0 K", "program": "dft", "known_error": "In our tests of r²SCAN on nine mostly stiff crystals without moments, the gap's dE/d ln V was on average 1.0 eV from the measured one and its dE/dP 7 meV per GPa, though a soft crystal's error per GPa can be many times that, and those tests say nothing of a magnet's slopes."}, "notes": ["The remaining notes are on the crystal's structure and ground state.", "r²SCAN+U can choose the wrong magnetic order, or give one to a crystal that really has none."], "caution": "The crystal's structure or ground state is in some doubt; see the notes after the results.", "structure": {"cell": {"a": 5.558, "b": 5.549, "c": 9.713, "beta": 125.36}, "sites": [["Sr", "2a", 0, 0.2252, 0], ["La", "2a", 0.4952, 0.2844, 0.5031], ["Fe", "2a", 0.7474, 0.244, 0.2502], ["Ru", "2a", 0.2458, 0.2495, 0.7506], ["O", "2a", 0.001, 0.4752, 0.7826], ["O", "2a", 0.0768, 0.0311, 0.2863], ["O", "2a", 0.4352, 0.477, 0.2214], ["O", "2a", 0.4986, 0.0376, 0.7125], ["O", "2a", 0.5541, 0.262, 1.002], ["O", "2a", 0.927, 0.2425, 0.4993]], "relaxed_in": "r²SCAN+U (U = 2.5 eV on Fe)", "starting_structure": "a calculated one from the Materials Project"}, "values": {"gap_slope_with_pressure_meV_per_GPa": -8.0, "gap_slope_with_log_volume_eV": 1.42, "least_direct_gap_slope_with_log_volume_eV": 1.11, "log_moment_slope_with_log_volume": 0.14, "hydrostatic_bulk_modulus_GPa": 177}, "ground_state": {"method": "r²SCAN+U", "program": "dft", "energy_above_hull_meV_per_atom": 8, "band_gap_eV": 0.34, "magnetic_order": "antiferromagnetic"}, "notes_on_the_results": {"notes": ["With 1% less and more volume (steps of 0.01 in ln V), and the shape and atoms relaxed, in the same magnetic order, the pressure changes by +1.81 and −1.73 GPa, which is a bulk modulus of 177 GPa. Each 1% of volume changes a by 0.27%, b by 0.41% and c by 0.30%, and the angles too.", "The r²SCAN+U gap changes by −14 meV when squeezed and by +14 meV when stretched, so dE/d ln V is 1.42 eV and dE/dP is −8.0 meV per GPa.", "The least direct gap changes by −11 meV when squeezed and by +11 meV when stretched, so its dE/d ln V is 1.11 eV and its dE/dP is −6.3 meV per GPa.", "The integral of the spin density's size, which is 0.66 μB per atom, changes by −0.14% when squeezed and by +0.13% when stretched, so d ln m/d ln V is 0.14.", "The remaining notes are on the crystal's structure and ground state.", "Against the structure on which the magnetic orders were first compared, the lowest one's relaxation shifts atoms by up to 0.05 Å.", "The crystal has moments on Ru, which has no U, and in our tests on such compounds the gap in r²SCAN+U was typically a third of HSE06's.", "The ground state leaves out spin–orbit coupling, which is strong on Ru, and can change or remove the moments, and with them the order and any gap."]}, "run_times": {"this_property": ["r²SCAN+U relaxation in a fixed cell, 7 runs (40 atoms, 90 k-points, spin-polarised): from 81 s (1 step) to 5.0 min (7 steps) on 16 vCPUs (AMD EPYC), summing to 23 min.", "r²SCAN+U single point with band energies, 3 runs (40 atoms, 90 k-points, bands at 69 k-points, spin-polarised): 2.4 to 2.6 min each on 16 vCPUs (AMD EPYC), summing to 7.5 min.", "Together these used 8.2 vCPU-hours."]}}